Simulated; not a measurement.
{"property": "capture of carriers at a defect's level", "host": "Hf₀.₅Zr₀.₅O₂ in hafnia's polar orthorhombic form, with Hf and Zr in alternate (001) planes", "formula": "HfZrO4", "space_group": "Pc", "defect": "Al on a site of Hf next to W on a site of Hf", "symbol": "Al_Hf–W_Hf", "level": "(+1/0)", "series": ["Capture at the levels of Al_Hf–W_Hf in Hf₀.₅Zr₀.₅O₂ in hafnia's polar orthorhombic form, with Hf and Zr in alternate (001) planes", "Capture at the (+1/0) level of Al_Hf in Hf₀.₅Zr₀.₅O₂ in hafnia's polar orthorhombic form, with Hf and Zr in alternate (001) planes, alone and with a neighbouring defect", "Capture at the (+1/0) level of W_Hf in Hf₀.₅Zr₀.₅O₂ in hafnia's polar orthorhombic form, with Hf and Zr in alternate (001) planes, alone and with a neighbouring defect"], "method": "Every value is calculated by DFT, and not measured, in our plane-wave PAW DFT code. Each is under its method's name: the screened hybrid HSE06; DD-r²SCAN, which is r²SCAN with a share of 1/ε∞ = 0.205 of unscreened exact exchange; the middle-range hybrid HISS; or plain r²SCAN, whose gap is too narrow. The cell has 144 sites, on r²SCAN's lattice, with one mean-value k-point and smooth cutoffs centred on 510 eV (HSE06 and HISS) and 540 eV (DD-r²SCAN and r²SCAN). Each charge's start came from a search of many sites, shapes and spins in r²SCAN and HSE06, on an earlier build. HSE06 relaxed those starts. To find two states that a downhill path joins, one charge's structure is then given the other charge and relaxed. Each method relaxed both states at those spins, and followed each along the line through the minima, with closed shells kept unpolarised. Lower electronic states were searched for at both minima's structures, and not at the other points. The points take a looser SCF tolerance than the default, which moved a test's energy by under 0.2 meV. Where the carrier leaves its orbital on the defect, the difference of the two curves is extended as a straight line. Levels have Kumagai and Oba's correction (Phys. Rev. B 89, 195205), and count from that method's own band edges. The ions beyond the cell are added, as a second vibration that a point charge displaces, to the relaxation energies, Huang–Rhys factors, light, barriers and cross-sections. Cross-sections follow Alkauskas, Yan and Van de Walle (Phys. Rev. B 90, 075202), on each method's anharmonic curves. All take HSE06's electron–phonon coupling with the bands within 26 meV of the edge, uncorrected for the cell's charge, and a point charge's Sommerfeld factor at HSE06's harmonic mean mass. That analysis is by our own code. There is no spin–orbit coupling, dispersion term, vibrational entropy or narrowing of the gap by vibrations.", "lab_check": {"result": "This kind missed most of the marks that were set before it was compared with measurements. Only its levels passed. The figures are HSE06's, mostly for Si, Ge and GaN, and no gate oxide or silicon nitride was checked.", "levels": "Passed in HSE06 and DD-r²SCAN, and missed in the other two. 55 of 57 were found, and missed by 0.13 eV on average (10% of the gap), and by up to 0.67. DD-r²SCAN's missed by 0.13, HISS's by 0.18 and r²SCAN's by 0.28. Differences within a host missed by 0.14 eV, which is 90% of their mean size, though those over 0.2 eV had the right sign in 93% of pairs. The only three in oxides (Ga₂O₃ and ZnO) were all about 0.4 eV too shallow (34 to 71% of their depth). HSE06's gaps of GaN and AlN are 8% too narrow, and the other hybrids' 5 to 16% too wide. Oxides' gaps may be further off.", "relaxation_energies": "Missed. 20 were too large by 0.17 eV on average (53% of the measured mean), as an offset and not a factor, and the other hybrids' were larger still. In GaN about 0.07 eV of that comes from how the measured ones are defined. Changes within a host were good to 28%, and those over 0.1 eV had the right sign in 96% of pairs. Ten phonon energies were 37% too low, largely as they leave out the ions beyond the cell.", "light": "Missed. All 16 energies were too low, by 0.45 eV on average (17%; DD-r²SCAN's missed by 12% and HISS's by 11%) and by up to 1.3 in ZnO, though changes over 0.2 eV within a host all had the right sign. Ten widths in GaN were within 11% on average, but their order was unreliable.", "cross_sections": "Missed badly. 30 of 44 got a value. The 16 that release under three times their relaxation energy were off by a median factor of 10, and by up to 10⁵. The other 14 were off by a median factor of about 6,000, and by up to 10¹⁰ or more, nearly all too low, as were all 7 at attractive centres.", "barriers": "Missed. The cross-sections' own had a value for only 11, which missed by 0.02 eV on average, or as much as their size. Of the 16 classical barriers on the curves, 8 were under 0.1 eV, and the rest were 0.12 to 2.3 eV. So a high barrier or a small cross-section here doesn't show that the real capture is slow."}, "known_error": "A random sample, of 69 levels of 25 defects, was repeated in HSE06 in a cell about twice as large, at one k-point. In gaps over 2 eV the levels moved by 0.3% of the gap on average, the relaxation energies by 1.5% of their mean and the barriers by 5% of theirs. In narrower gaps those were 1.3%, 7% and 27%, the last mostly in a few cases. Cross-sections typically moved under twofold, but at worst by over 10⁵ (in Ge). By the later, fuller set of those repeats, about one in nine distances between the minima, and one in seven Huang–Rhys factors, moved by 10% or more. Searching 26 crossings in all coordinates changed their barriers by about 20% of their mean, and lowered 5 by over 0.1 eV. In a small cell, VASP's HSE06 repeated 172 sums of the two relaxation energies to 0.3% of their mean in the wider gaps, and to 0.5% in the narrower. In one more it ended in another electronic state, and was 55% higher. A barrier that rests on an extended curve is rough. Searching 61 defects again, with three times the random moves, found a lower state at 7 of their 183 stable charges (4%).", "definitions": "Q is the mass-weighted distance along the straight line from the higher charge's minimum (x = 0) to the lower's (x = 1). A charge's relaxation energy is its energy at the other's structure above its own minimum. Its phonon energy is from the cell's curvature along Q about that minimum, and its Huang–Rhys factor counts the phonons in its relaxation. A barrier on the curves is the least classical energy at which the two states meet, with the carrier at its band's edge. Tunnelling or a crossing off the line can make a real activation energy far lower, and a repulsive centre's field adds to it. Marcus's is (released − λ)²/4λ, for the mean relaxation energy λ, where the two are within twofold. A capture is inverted if it releases more than the final charge's relaxation energy. Light's energies are vertical ones, between the level and that band's edge. They're given where they lie in the gap and both charges keep the carrier on the defect, and don't show that it glows. A width is at half height, for a Gaussian. It takes one vibration along the line for all those in the cell, and so is narrower than they would give wherever soft and stiff ones both take part. A cross-section is for direct capture by many phonons alone, into one final structure, and is the coefficient over √(3kT/m), with the density-of-states mass. It leaves out capture through excited or hydrogen-like states, other vibrations, Auger capture and light, so a real one can be far larger. The carrier is taken to be in its band, though many oxides trap holes by themselves. A host's atom between the sites, with an empty site beside it, has sometimes just swung aside by about 1 Å, with its bonds whole. A small v is a vacancy.", "notes_with_values_in_HSE06_unless_they_name_another_method": ["In this host HSE06 traps a hole with no defect, about 0.35 eV from its band's edge. So a defect binds one only by as much as its level is deeper than that."], "band_gap_eV": {"HSE06": 5.62, "DD-r²SCAN": 6.33, "HISS": 6.49, "r²SCAN": 4.47}, "level_above_valence_band_eV": {"HSE06": 3.36, "DD-r²SCAN": 3.63, "HISS": 3.72, "r²SCAN": 2.73}, "distance_between_the_minima_u½Å": {"HSE06": 1.93, "DD-r²SCAN": 1.93, "HISS": 1.95, "r²SCAN": 1.75}, "longest_move_of_an_atom_Å": {"HSE06": 0.15, "DD-r²SCAN": 0.15, "HISS": 0.15, "r²SCAN": 0.14}, "part_of_each_relaxation_energy_from_ions_beyond_the_cell_eV": 0.29, "states": [{"charge": 1, "net_spin_μB": 0, "structure_in_HSE06": "One Al lies on a 7-fold site of Hf, with 6 O at 1.89 to 2.13 Å. One W lies on a 7-fold site of Hf, with 7 O at 1.82 to 2.25 Å. Those two atoms are 3.74 Å apart.", "relaxation_energy_eV": {"HSE06": 0.98, "DD-r²SCAN": 1.01, "HISS": 1.07, "r²SCAN": 0.88}, "phonon_energy_meV": {"HSE06": 41, "DD-r²SCAN": 42, "HISS": 43, "r²SCAN": 41}, "Huang_Rhys_factor": {"HSE06": 21.0, "DD-r²SCAN": 21.0, "HISS": 22.0, "r²SCAN": 18.0}}, {"charge": 0, "net_spin_μB": 1, "structure_in_HSE06": "One Al lies on a 7-fold site of Hf, with 6 O at 1.89 to 2.13 Å. One W lies on a 7-fold site of Hf, with 7 O at 1.89 to 2.29 Å. Those two atoms are 3.76 Å apart.", "relaxation_energy_eV": {"HSE06": 1.0, "DD-r²SCAN": 1.04, "HISS": 1.1, "r²SCAN": 0.89}, "phonon_energy_meV": {"HSE06": 40, "DD-r²SCAN": 41, "HISS": 42, "r²SCAN": 41}, "Huang_Rhys_factor": {"HSE06": 21.0, "DD-r²SCAN": 22.0, "HISS": 23.0, "r²SCAN": 18.0}}], "electron_capture": {"reaction": "Al_Hf–W_Hf(+1) + e⁻ → Al_Hf–W_Hf(0)", "centre": "attractive", "energy_released_eV": {"HSE06": 2.26, "DD-r²SCAN": 2.7, "HISS": 2.78, "r²SCAN": 1.73}, "barrier_rests_on_an_extended_curve_in": "HSE06, DD-r²SCAN and HISS", "barrier_on_the_curves_eV": {"HSE06": 0.43, "DD-r²SCAN": 0.74, "HISS": 0.67, "r²SCAN": 0.23}, "Marcus's_barrier_eV": {"HSE06": 0.41, "DD-r²SCAN": 0.68, "HISS": 0.65, "r²SCAN": 0.2}, "emitted_light_eV": {"HSE06": 1.26, "DD-r²SCAN": 1.66, "HISS": 1.67, "r²SCAN": 0.85}, "its_width_at_0_K_eV": {"HSE06": 0.54, "DD-r²SCAN": 0.55, "HISS": 0.57, "r²SCAN": 0.51}, "absorbed_light_that_frees_the_carrier_eV": {"HSE06": 3.24, "DD-r²SCAN": 3.71, "HISS": 3.85, "r²SCAN": 2.62}, "doubts_on_the_cross_section": "An attractive centre often captures much faster through its hydrogen-like states.", "direct_multiphonon_cross_section_at_300_K_cm²": {"HSE06": 1.5e-18, "DD-r²SCAN": 6.3e-21, "HISS": 1.4e-20, "r²SCAN": 8.8e-17}, "its_range_among_the_hybrids_in_decades": 2.4, "in_HSE06": {"coupling_eV_per_u½Å": 0.01, "coupling_taken_at": "Al_Hf–W_Hf(0)", "Sommerfeld_factor_at_300_K": 9.2, "coefficient_at_300_K_cm³_per_s": 1.3e-11, "cross_section_cm²": {"150 K": 7.6e-19, "450 K": 4.2e-18}, "its_activation_energy_near_300_K_eV": 0.05}}, "hole_capture": {"reaction": "Al_Hf–W_Hf(0) + h⁺ → Al_Hf–W_Hf(+1)", "centre": "neutral", "energy_released_eV": {"HSE06": 3.36, "DD-r²SCAN": 3.63, "HISS": 3.72, "r²SCAN": 2.73}, "barrier_on_the_curves_eV": {"HSE06": 1.71, "DD-r²SCAN": 2.02, "HISS": 1.96, "r²SCAN": 1.1}, "Marcus's_barrier_eV": {"HSE06": 1.41, "DD-r²SCAN": 1.66, "HISS": 1.59, "r²SCAN": 0.96}, "emitted_light_eV": {"HSE06": 2.38, "DD-r²SCAN": 2.62, "HISS": 2.65, "r²SCAN": 1.85}, "its_width_at_0_K_eV": {"HSE06": 0.52, "DD-r²SCAN": 0.53, "HISS": 0.55, "r²SCAN": 0.51}, "absorbed_light_that_frees_the_carrier_eV": {"HSE06": 4.36, "DD-r²SCAN": 4.67, "HISS": 4.82, "r²SCAN": 3.62}, "doubts_on_the_cross_section": "In HSE06 the capture releases over three times its relaxation energy, where one vibration gives far too little, and other routes usually take over.", "direct_multiphonon_cross_section_at_300_K_cm²": {"HSE06": "under 1e-24", "DD-r²SCAN": "under 1e-24", "HISS": "under 1e-24", "r²SCAN": 2e-24}, "in_HSE06": {"coupling_eV_per_u½Å": 0.0063, "coupling_taken_at": "Al_Hf–W_Hf(+1)", "Sommerfeld_factor_at_300_K": 1.0}}, "agreement_between_methods": {"the_level_lies": {"in the gap's upper half": "HSE06, DD-r²SCAN, HISS and r²SCAN"}, "the_lower_barrier_on_the_curves_is": {"the electron's": "HSE06, DD-r²SCAN, HISS and r²SCAN"}, "the_electron's_capture_is": {"inverted": "HSE06, DD-r²SCAN, HISS and r²SCAN"}, "the_hole's_capture_is": {"inverted": "HSE06, DD-r²SCAN, HISS and r²SCAN"}, "range_of_λ_among_the_hybrids_as_percent_of_its_mean": 9}, "atoms_in_HSE06": {"orbital_that_takes_the_carrier": "By Löwdin's projections at x = 0.5 and one k-point, which can make like atoms differ, it has 66% on W1 (mostly d) and 8% on O1 (mostly p), and 2% on the half of the atoms that is furthest from the defect.", "bonds_and_near_distances_that_change_most_Å_from_+1_to_0": ["O5–Zr3 2.505 → 2.340", "Zr2–O1 2.376 → 2.211", "Hf1–O1 2.382 → 2.246", "O1–W1 1.818 → 1.937", "O5–W1 1.932 → 2.037", "Zr1–O10 2.450 → 2.351"], "columns": "atom | place at x = 0, in Å from the defect's middle | move to x = 1, in Å | moments at x = 0 and 1, in μB | Bader charges likewise", "nearest_atoms": ["Al1 | 1.41 1.23 0.07 | -0.02 0.01 0.01 | 0.00 0.00 | 2.59 2.59", "W1 | -1.41 -1.23 -0.07 | 0.00 -0.03 0.01 | 0.00 0.76 | 3.24 2.90", "O1 | -2.24 -2.72 -0.70 | -0.07 -0.10 -0.09 | 0.00 0.05 | -1.19 -1.30", "O2 | -0.67 -0.19 -1.41 | 0.01 -0.02 -0.03 | 0.00 0.01 | -1.19 -1.23", "O3 | 1.74 2.10 1.72 | 0.00 0.01 0.00 | 0.00 0.00 | -1.46 -1.46", "O4 | 0.34 2.58 -0.76 | 0.00 0.01 0.00 | 0.00 0.00 | -1.47 -1.48", "O5 | -2.62 -0.30 1.12 | -0.10 -0.02 0.06 | 0.00 0.03 | -1.29 -1.33", "O6 | 2.92 2.14 -0.74 | 0.00 -0.01 0.01 | 0.00 0.00 | -1.45 -1.45", "O7 | 2.04 -0.08 -1.26 | 0.00 -0.01 0.01 | 0.00 0.00 | -1.45 -1.46", "O8 | -0.91 -2.18 1.61 | 0.00 0.01 0.02 | 0.00 0.00 | -1.30 -1.31", "O9 | 0.27 -2.23 -0.68 | -0.02 -0.07 -0.06 | 0.00 0.02 | -1.31 -1.32", "O10 | -0.06 0.12 0.98 | -0.04 0.05 0.04 | 0.00 0.02 | -1.40 -1.41", "O11 | 2.51 -0.21 1.20 | -0.02 0.01 0.00 | 0.00 0.00 | -1.42 -1.42", "O12 | -3.08 -0.29 -1.26 | -0.01 0.02 -0.01 | 0.00 0.01 | -1.33 -1.34", "Zr1 | -1.71 1.13 2.48 | -0.01 -0.03 -0.03 | 0.00 0.01 | 2.74 2.74", "Zr2 | -1.71 -3.98 -2.65 | -0.01 0.03 0.05 | 0.00 0.01 | 2.74 2.74", "Hf1 | -4.12 -3.99 0.02 | 0.04 0.03 -0.03 | 0.00 0.01 | 2.78 2.78", "Zr3 | -4.41 -1.32 2.54 | 0.02 0.03 -0.03 | 0.00 0.01 | 2.74 2.74"]}, "curves_in_HSE06": {"columns": "x | Q in u½Å | the cell's energy in eV above its own minimum, of Al_Hf–W_Hf(+1) | of Al_Hf–W_Hf(0). Brackets mark a point that the curve leaves out, as one charge's electrons are changing their state there or before it, and a dash one that wasn't obtained.", "points": ["-1.75 | -3.38 | 2.623 | –", "-1.32 | -2.55 | 1.418 | –", "-0.89 | -1.71 | 0.615 | (2.500)", "-0.44 | -0.85 | 0.148 | 1.486", "0.00 | 0.00 | 0.000 | 0.717", "0.25 | 0.48 | 0.045 | 0.404", "0.50 | 0.97 | 0.177 | 0.180", "0.75 | 1.45 | 0.394 | 0.045", "1.00 | 1.93 | 0.694 | 0.000", "1.44 | 2.78 | 1.425 | 0.142", "1.91 | 3.68 | 2.476 | 0.606", "2.37 | 4.57 | 3.826 | 1.412", "2.84 | 5.48 | 5.538 | 2.618"]}, "repeats": {"HSE06_in_96_sites_at_one_k_point": {"note": "An atom ended 0.4 Å from its start.", "level_above_valence_band_eV": 3.39, "distance_u½Å": 4.11, "relaxation_energies_eV": [1.02, 1.13], "barriers_eV": {"hole": "over 2.5"}}, "HSE06_in_312_sites_at_one_k_point": {"level_above_valence_band_eV": 3.33, "distance_u½Å": 2.04, "relaxation_energies_eV": [0.97, 1.0], "barriers_eV": {"electron": 0.46, "hole": 1.69}, "cross_sections_at_300_K_cm²": {"electron": 2.5e-18, "hole": "under 1e-24"}}, "electron's_barrier_in_HSE06_by_a_search_in_all_coordinates_eV": "0.40, by extrapolation"}, "host_crystal": {"primitive_cell_Å": ["0.0000 5.0511 0.0000", "-0.0077 0.0000 5.0781", "5.2654 0.0000 -0.0080"], "supercell_matrix": [[-2, 1, -1], [1, -2, -1], [-1, -2, 1]], "nearest_image_Å": 12.5, "means_over_directions_in_r²SCAN": {"optical_permittivity": 4.88, "static_permittivity": 23.6, "mean_longitudinal_optical_phonon_meV": 83}, "masses_of_one_band_and_valley_in_HSE06": {"electron": {"density_of_states": 1.8, "harmonic_mean": 1.8}, "hole": {"density_of_states": 2.5, "harmonic_mean": 1.7}}}, "run_times": ["HSE06 relaxation and search for lower electronic states in our DFT code, 3 runs (144 atoms): 34 to 48 s each on one H100.", "HSE06 in our DFT code: both charges' relaxations, the points of both curves, and the searches for lower electronic states, 3 runs (96 to 312 atoms): 183 to 938 s each on one H100.", "HSE06 relaxation of the perfect supercell, and band edges in the primitive cell, in our DFT code, 2 runs (96 to 144 atoms): 12 to 24 s each on one H200.", "HSE06 electron–phonon couplings with the band edges in our DFT code, 2 runs (144 to 312 atoms): 156 to 769 s each on one H100.", "DD-r²SCAN in our DFT code: both charges' relaxations, the points of both curves, and the searches for lower electronic states (144 atoms): 311 s on one H100.", "DD-r²SCAN relaxation of the perfect supercell, and band edges in the primitive cell, in our DFT code (144 atoms): 24 s on one H200.", "HISS in our DFT code: both charges' relaxations, the points of both curves, and the searches for lower electronic states (144 atoms): 316 s on one H100.", "HISS relaxation of the perfect supercell, and band edges in the primitive cell, in our DFT code (144 atoms): 34 s on one H200.", "r²SCAN in our DFT code: both charges' relaxations, the points of both curves, and the searches for lower electronic states (144 atoms): 845 s on 32 vCPUs (Intel Xeon 6975P-C).", "r²SCAN relaxation of the perfect supercell, and band edges in the primitive cell, in our DFT code (144 atoms): 17 s on 32 vCPUs (AMD EPYC).", "HSE06 relaxation of the perfect supercell, and band edges in the primitive cell, in our DFT code (312 atoms): 29 s on one H100.", "HSE06 search for the two states' crossing in all coordinates, in our DFT code (144 atoms): 596 s on one H100.", "two points in the RPA on HSE06's orbitals in our DFT code, in the small cell, 2 runs (96 atoms): 246 to 433 s each on one H100."]}